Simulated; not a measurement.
{"formula": "K2InNpO6", "space_group": "Fm-3m", "property": "relaxed structure and formation energy", "method": {"name": "r²SCAN", "program": "dft", "known_error": "On compounds of Pa to Cm in our tests, with or without rVV10, it missed over 50 measured formation enthalpies by 0.07 to 0.08 eV per atom and 147 volumes by 2.2% on average."}, "notes": ["A learned potential took the relaxation's first steps, and DFT finished it. No distortion of lower symmetry was looked for, except any that an order of spins or orbitals brings, so the crystal may be unstable against one.", "The values with spin–orbit coupling rest on a further run, with no atom moved. All the others leave it out. With Pa to Cm we haven't tested the coupling's effect on the formation energy against measurement, and it can differ much between functionals and between programs.", "The hull is built from a list of measured and predicted phases of these elements, in the same method. Most of those were relaxed by a learned potential and then loosely by DFT, which in a few left the potential's cell as it was.", "In our tests the cohesive energies of Th to Cm missed by up to 1 eV per atom.", "The formation energy is relative to bcc K, tetragonal In, α-Np and O₂ molecules.", "Our list of phases has no other structure of this formula, so none was compared.", "Neptunium has no stable isotope, so this crystal is radioactive.", "Where empty 5f levels set the gap, that in r²SCAN can be far narrower than a hybrid functional's, and we haven't tested it against measurement.", "With spin–orbit coupling a gap in r²SCAN is usually too narrow, so it needn't be nearer the real one than the gap without."], "structure": {"cell": {"a": 8.348}, "sites": [["K", "8c", 0.25, 0.25, 0.25], ["In", "4a", 0, 0, 0], ["Np", "4b", 0.5, 0.5, 0.5], ["O", "24e", 0.2589, 0, 0]], "relaxed_in": "r²SCAN", "before_relaxation": {"source": "a calculated one from the Alexandria database", "space_group": "Fm-3m", "cell": {"a": 8.451}, "sites": [["K", "8c", 0.25, 0.25, 0.25], ["In", "4a", 0, 0, 0], ["Np", "4b", 0.5, 0.5, 0.5], ["O", "24e", 0.2598, 0, 0]]}}, "values": {"formation_energy_eV_per_atom": -2.334, "energy_above_hull_meV_per_atom": 36, "cohesive_energy_eV_per_atom": 4.88, "band_gap_eV": 1.22, "gap_is_direct": true, "least_direct_gap_eV": 1.22, "density_g_per_cm3": 6.01, "volume_Å3_per_atom": 14.54, "magnetic_order": "none", "formation_energy_with_spin_orbit_eV_per_atom": -2.373, "band_gap_with_spin_orbit_eV": 0.86, "least_direct_gap_with_spin_orbit_eV": 0.87, "dimensions_of_bonding": 3, "is_polar": false, "nearest_neighbours_Å": {"Np–O": 2.01, "In–O": 2.16, "K–O": 2.95}, "neighbours": {"K": "12 O at 2.95 Å [KO₁₂ cuboctahedron]", "In": "6 O at 2.16 Å [InO₆ octahedron]", "Np": "6 O at 2.01 Å [NpO₆ octahedron]", "O": "1 Np at 2.01 Å, 1 In at 2.16 Å and 4 K at 2.95 Å"}, "shortest_distances_of_other_pairs_Å": {"K–In": 3.61, "K–Np": 3.61}, "lowest_mixture_of_other_formulas": [{"formula": "K2NpO4", "space_group": "I4/mmm", "share_of_atoms": 0.7, "formation_energy_eV_per_atom": -2.722, "structure_is_from": "the Materials Project"}, {"formula": "In2O3", "space_group": "Ia-3", "share_of_atoms": 0.25, "formation_energy_eV_per_atom": -1.851, "structure_is_from": "the Materials Project"}, {"formula": "O2", "space_group": "C2/m", "share_of_atoms": 0.05, "formation_energy_eV_per_atom": -0.028, "structure_is_from": "the Materials Project"}], "energy_above_that_mixture_meV_per_atom": 36}, "notes_on_the_results": {"notes": ["Through its 6 O, In shares corners with 6 Np. Through its 6 O, Np shares corners with 6 In. That count leaves out K.", "The relaxed crystal is itself among the listed phases, one from Alexandria.", "No moments survive from a start with parallel spins.", "The band gap is direct, at L. The conduction bands are as low at Γ, to within 0.01 eV."]}, "run_times": {"relaxation_and_ground_state": ["The learned potential PET-OMat, first guess at the structure, which DFT may not use (10 atoms): 19 s on 4 vCPUs (AMD EPYC).", "r²SCAN single point, 4 runs (10 atoms): from 5 s (7×7×7 k-mesh) to 33 s (4×4×4 k-mesh, spin-polarised) on 4 vCPUs, summing to 55 s.", "r²SCAN relaxation (10 atoms, 4×4×4 k-mesh, 4 steps): 18 s on 4 vCPUs (Intel Xeon).", "r²SCAN single point with band energies, 2 runs (10 atoms, 4×4×4 k-mesh): 6 s (bands at 17 k-points) and 9 s (bands at 33 k-points) on 4 vCPUs (Intel Xeon).", "r²SCAN+SOC single point with band energies (10 atoms, 4×4×4 k-mesh, bands at 9 k-points): 29 s on 4 vCPUs (Intel Xeon).", "r²SCAN+SOC single point with band energies (10 atoms, 4×4×4 k-mesh, with a search for the band edges over many further k-points): 19 s on 16 vCPUs (AMD EPYC).", "Together these used 14 vCPU-minutes."]}}